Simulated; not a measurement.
{"formula": "C12H11BrN2O", "space_group": "P-1", "property": "orbital make-up of the electronic states", "method": {"name": "r²SCAN+rVV10, with Löwdin's projections of the states", "program": "our DFT code", "known_error": "In our tests on 61 crystals, our DFT code and VASP agreed within 0.05 eV on a centre and 1 point on a share nine times in ten, but another choice of orbitals often changes a share by 10 to 60% of itself, and typically moves a centre by 0.1 eV, or by 0.3 for an early metal's d and 0.7 for a metal's p."}, "notes": ["Our DFT code projects the states on free atoms' orbitals, made orthogonal by Löwdin's method, and our own script averages over energy, so counts and shares are approximate.", "A shell's centre is the mean energy of the middle 80% of its filled states, over all its element's atoms, and its marks are the means around their 10% and 90% points. Its count includes its share of the bonds, so a formally empty shell has one too.", "Energies are from the valence-band top, and states are counted down to −12 eV. A shell may have gaps between its marks, so its centre is a mean and needn't be a level. Weight in a distant band can pull a mark far out, and the centre too.", "The shares of the highest filled and the lowest empty state are means over any states that are degenerate with them. Those within 0.3 eV can differ, since a flatter band nearby can outweigh that state.", "The rest of the states lies in shells that aren't named, such as most elements' outer s, or in no orbital, as between the atoms.", "These states are calculated without spin–orbit coupling, which would split Br 4p.", "The remaining notes are on the crystal's structure and ground state.", "In a crystal of molecules, the gap in r²SCAN+rVV10 was typically 35 to 45% narrower than by G₀W₀ in our tests."], "caution": "Some of these results are doubtful; see the notes after them.", "structure": {"cell": {"a": 7.043, "b": 7.16, "c": 11.742, "alpha": 96.66, "beta": 108.75, "gamma": 101.04}, "sites": [["C", "2i", 0.0022, 0.4786, 0.2527], ["C", "2i", 0.0344, 0.1501, 0.2053], ["C", "2i", 0.0555, 0.6981, 0.8271], ["C", "2i", 0.14, 0.7379, 0.0478], ["C", "2i", 0.1478, 0.4973, 0.3682], ["C", "2i", 0.1844, 0.1756, 0.3204], ["C", "2i", 0.2412, 0.3493, 0.4034], ["C", "2i", 0.3696, 0.1702, 0.6942], ["C", "2i", 0.4109, 0.7327, 0.9619], ["C", "2i", 0.4791, 0.7867, 0.1775], ["C", "2i", 0.4762, 0.7188, 0.8533], ["C", "2i", 0.4507, 0.2399, 0.9211], ["H", "2i", 0.0095, 0.9852, 0.8594], ["H", "2i", 0.0607, 0.4014, 0.7767], ["H", "2i", 0.2568, 0.0583, 0.3449], ["H", "2i", 0.2375, 0.0511, 0.6824], ["H", "2i", 0.3562, 0.369, 0.4937], ["H", "2i", 0.2903, 0.2345, 0.9077], ["H", "2i", 0.3051, 0.295, 0.6733], ["H", "2i", 0.4078, 0.576, 0.7943], ["H", "2i", 0.3564, 0.2561, 0.1164], ["H", "2i", 0.4248, 0.8233, 0.797], ["H", "2i", 0.4446, 0.136, 0.6293], ["O", "2i", 0.0463, 0.284, 0.9727], ["N", "2i", 0.209, 0.7239, 0.9467], ["N", "2i", 0.2837, 0.7784, 0.1628], ["Br", "2i", 0.2188, 0.7329, 0.4826]], "relaxed_in": "r²SCAN+rVV10", "starting_structure": "a measured one from the Crystallography Open Database"}, "values": {"filled_shells": {"C 2p": {"electrons_per_atom": 2.7, "centre_eV": -4.9, "lower_mark_eV": -9.1, "upper_mark_eV": -1.2}, "H 1s": {"electrons_per_atom": 0.7, "centre_eV": -5.36, "lower_mark_eV": -9.4, "upper_mark_eV": -3.2}, "O 2p": {"electrons_per_atom": 4.7, "centre_eV": -2.75, "lower_mark_eV": -6.3, "upper_mark_eV": -0.4}, "N 2p": {"electrons_per_atom": 3.6, "centre_eV": -4.76, "lower_mark_eV": -10.7, "upper_mark_eV": -0.5}, "Br 4p": {"electrons_per_atom": 5.0, "centre_eV": -2.42, "lower_mark_eV": -5.5, "upper_mark_eV": -0.8}}, "shares_within_0.3_eV_of_the_valence_band_top_percent": {"C 2p": 47, "N 2p": 24, "O 2p": 22, "Br 4p": 5, "H 1s": 1, "the rest": 2}, "shares_within_0.3_eV_of_the_conduction_band_bottom_percent": {"C 2p": 63, "N 2p": 23, "H 1s": 7, "O 2p": 2, "Br 4p": 1, "the rest": 5}, "shares_of_the_highest_filled_state_percent": {"C 2p": 46, "N 2p": 27, "O 2p": 23, "Br 4p": 2, "H 1s": 1, "the rest": 1}, "shares_of_the_lowest_empty_state_percent": {"C 2p": 65, "N 2p": 20, "H 1s": 8, "O 2p": 2, "the rest": 4}}, "ground_state": {"method": "r²SCAN+rVV10", "program": "our DFT code", "energy_above_hull_meV_per_atom": 235, "magnetic_order": "none"}, "notes_on_the_results": {"notes": ["What a shell has below the lowest energy that is counted, as in the 2s bands of N, O and F, is left out, so its count can be short. That limit may run through a band here, so the marks and centres of N 2p may depend on it.", "The remaining notes are on the crystal's structure and ground state.", "Its volume ends 8% smaller than in the measured structure from which it began. The calculation leaves out thermal and zero-point expansion."]}, "run_times": {"this_property": ["Our DFT code, r²SCAN+rVV10 single point with density of states (54 atoms, 48 k-points, 360-point k-mesh for the density of states): 71 s on 16 vCPUs (AMD EPYC)."]}}